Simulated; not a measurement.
{"formula": "Cd2PbSb2", "space_group": "P-3m1", "property": "spin–orbit splittings at the band edges", "method": {"name": "r²SCAN with spin–orbit coupling", "program": "dft", "known_error": "In our tests on 11 semiconductors with no atom heavier than tellurium, r²SCAN's split-off energies were typically 5% under the measured ones (in Carrier and Wei, arXiv:cond-mat/0403409), while its gaps are usually too narrow, and its spin splittings have had only one test against measurement (Sakano et al., arXiv:1205.3005)."}, "notes": ["The bands, and so the gap, were made self-consistent with spin–orbit coupling, with no atom moved.", "The remaining notes are on the crystal's structure and ground state.", "Without spin–orbit coupling, the gap in r²SCAN+rVV10 of a compound of Pb, Bi or Po can be far wider than the real one, as it is in PbTe and Bi₂Te₃.", "With spin–orbit coupling a gap in r²SCAN+rVV10 is usually too narrow, so it needn't be nearer the real one than the gap without."], "structure": {"cell": {"a": 4.699, "c": 7.617}, "sites": [["Cd", "2d", "1/3", "2/3", 0.3729], ["Pb", "1a", 0, 0, 0], ["Sb", "2d", "1/3", "2/3", 0.763]], "relaxed_in": "r²SCAN+rVV10", "starting_structure": "a guess, made by putting other elements into another crystal's structure, and relaxing or resizing it with learned potentials"}, "values": {"r²SCAN_gap_without_the_coupling_eV": 0.18, "r²SCAN_gap_with_the_coupling_eV": 0.0}, "ground_state": {"method": "r²SCAN+rVV10", "program": "dft", "energy_above_hull_meV_per_atom": 0, "magnetic_order": "none"}, "notes_on_the_results": {"notes": ["With the coupling any gap is under 0.05 eV in this functional, so there are no band edges to tell of.", "HSE06 with the coupling keeps a gap, of 0.14 eV."]}, "run_times": {"this_property": ["r²SCAN single point, 2 runs (5 atoms): 8 s (75 k-points) and 12 s (320 k-points) on 4 vCPUs (Intel Xeon).", "r²SCAN single point with band energies, 4 runs (5 atoms, 196 k-points): from 11 s (bands at 6 k-points) to 22 s (bands at 118 k-points) on 4 vCPUs (Intel Xeon), summing to 70 s.", "r²SCAN+SOC single point with band energies (5 atoms, 144 k-points, with a search for the band edges over many further k-points): 15 s on 16 vCPUs (Intel Xeon).", "Together these used 10 vCPU-minutes."]}}